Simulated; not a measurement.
{"formula": "Sr2Au6ZnGe", "space_group": "C2/m", "property": "plasma frequency and Fermi velocity", "method": {"name": "r²SCAN", "program": "The DFT code and BoltzTraP2 26.3.1", "known_error": "In our tests on 28 metals, its plasma frequencies missed the measured ones by 13% in the median and were mostly too high, most of all in the magnets Fe and FeSn, at 1.7 and 2.6 times the measured."}, "notes": ["BoltzTraP2 interpolated the bands from 15511 irreducible k-points. The sums over the Fermi surface are at 300 K, without spin–orbit coupling. The plasma frequency is Drude's, unscreened. All electrons are taken to have one mean free path λ, which isn't calculated. Correlations that make electrons heavier are left out."], "values": {"plasma_frequency_eV": 3.9, "rms_fermi_velocity_1e5_m_per_s": 6.64, "resistivity_times_mean_free_path_1e-16_ohm_m2": 22.8, "lowest_plasma_frequency_eV": 3.1, "highest_plasma_frequency_eV": 4.64, "resistivity_times_mean_free_path_along_best_axis_1e-16_ohm_m2": 17.1, "resistivity_times_mean_free_path_along_worst_axis_1e-16_ohm_m2": 33.7}, "structure": {"cell": {"a": 12.706, "b": 5.613, "c": 8.734, "beta": 132.22}, "sites": [["Sr", "4i", 0.2503, 0, 0.7921], ["Au", "4i", 0.247, 0, 0.3819], ["Au", "8j", -0.0022, 0.2495, 0.7496], ["Zn", "2a", 0, 0, 0], ["Ge", "2d", 0, 0.5, 0.5]], "relaxed_in": "r²SCAN", "starting_structure": "a calculated one from the Alexandria database"}, "ground_state": {"method": "r²SCAN", "program": "dft", "energy_above_hull_meV_per_atom": 96, "magnetic_order": "none"}, "notes_on_the_results": {"notes": ["The plasma frequency is 4.64 eV at 14° from c, 3.82 along b and 3.10 at 14° from the normal to the bc plane, with a root mean square of 3.90. On their own k-mesh, these sums have 0.31 states per eV and atom at the Fermi level.", "The resistivity times λ is 17.1 × 10⁻¹⁶ Ω m² at 14° from c, 23.1 along b and 33.7 at 14° from the normal to the bc plane, with a harmonic mean of 22.8."]}, "run_times": {"this_property": ["r²SCAN single point with band energies, 31 runs (10 atoms, 180 k-points): from 8 s (bands at 106 k-points) to 93 s (bands at 1,034 k-points) on 16 vCPUs, summing to 22 min.", "BoltzTraP2, band interpolation and Boltzmann transport, 4 runs (10 atoms, 5 bands): from 5 s (106 irreducible k-points) to 19 s (1,963 irreducible k-points) on 4 vCPUs (AMD EPYC), summing to 37 s.", "BoltzTraP2, band interpolation and Boltzmann transport, 2 runs (10 atoms, 5 bands): 86 s (5,680 irreducible k-points) and 13 min (15,511 irreducible k-points) on 32 vCPUs.", "Together these used 14 vCPU-hours."]}}